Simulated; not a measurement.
{"formula": "Sr2CaS3", "space_group": "Immm", "property": "Bader charges", "method": {"name": "r²SCAN+rVV10, with Bader's analysis of the density", "program": "our DFT code", "known_error": "In our tests on over 100 crystals, our DFT code's and VASP's mean charges of an element differed by 0.01 e in the median, and by about 0.3 e at most, in perchlorates, where our DFT code's match a calculation with all the electrons."}, "notes": ["A Bader charge is not an oxidation state: in a salt it's usually smaller, and in an alloy it also counts how the atoms share the space.", "Our own script averages the atoms' charges, and gives any maximum of the density on a bond between two like atoms of a non-metal or metalloid to those atoms.", "The remaining notes are on the crystal's structure and ground state.", "The gap in r²SCAN+rVV10 is typically 20 to 30% too narrow, by our tests."], "caution": "The crystal's structure or ground state is in some doubt; see the notes after the results.", "structure": {"cell": {"a": 4.169, "b": 5.921, "c": 12.529}, "sites": [["Sr", "4i", 0, 0, 0.3328], ["Ca", "2a", 0, 0, 0], ["S", "2d", 0.5, 0, 0.5], ["S", "4j", 0.5, 0, 0.1589]], "relaxed_in": "r²SCAN+rVV10", "starting_structure": "a calculated one from the Alexandria database"}, "values": {"mean_charges_e": {"Sr": 1.51, "Ca": 1.53, "S": -1.52}, "mean_basin_volumes_Å3": {"Sr": 18.4, "Ca": 13.9, "S": 34.6}}, "ground_state": {"method": "r²SCAN+rVV10", "program": "our DFT code", "energy_above_hull_meV_per_atom": 17, "magnetic_order": "none"}, "notes_on_the_results": {"notes": ["The remaining notes are on the crystal's structure and ground state.", "Another structure of this formula, one from OQMD in space group P-3m1, lies 5 meV per atom below the crystal."]}, "run_times": {"this_property": ["Our DFT code, r²SCAN+rVV10 single point with Bader charges (6 atoms, 243 k-points): 11 s on 4 vCPUs (AMD EPYC)."]}}